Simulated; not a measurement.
{"formula": "Mn2Pt9Al", "space_group": "P4/mmm", "property": "magnetic moments under pressure", "method": {"name": "r²SCAN, from cells of slightly less and more volume with the shape and atoms relaxed, at 0 K", "program": "dft", "known_error": "In our tests of r²SCAN on three strongly magnetic metals, the net moment's fall with pressure was within 12% of the measured one in two of them, but three times too small in YFe₂, and in 29 crystals whose d ln m/d ln V was 1 or more, another meta-GGA found no magnetic order in half, and typically differed by a factor of two in the rest."}, "notes": ["The values leave out spin–orbit coupling.", "The remaining notes are on the crystal's structure and ground state.", "r²SCAN can give a metal moments that are too large, or that the real one lacks, and can choose the wrong order."], "values": {"log_moment_slope_with_log_volume": 0.48, "hydrostatic_bulk_modulus_GPa": 233}, "structure": {"cell": {"a": 3.908, "c": 11.678}, "sites": [["Mn", "2g", 0, 0, 0.333], ["Pt", "1c", 0.5, 0.5, 0], ["Pt", "2e", 0, 0.5, 0.5], ["Pt", "2h", 0.5, 0.5, 0.3319], ["Pt", "4i", 0, 0.5, 0.1644], ["Al", "1a", 0, 0, 0]], "relaxed_in": "r²SCAN", "starting_structure": "a guess, made by putting other elements into a known structure and scaling its cell"}, "ground_state": {"method": "r²SCAN", "program": "dft", "energy_above_hull_meV_per_atom": 8, "magnetic_order": "ferromagnetic"}, "notes_on_the_results": {"notes": ["With 2% less and more volume (steps of 0.02 in ln V), and the shape and atoms relaxed, in the same magnetic order, the pressure changes by +4.90 and −4.41 GPa, which is a bulk modulus of 233 GPa. Each 1% of volume changes a by 0.34% and c by 0.32%.", "The integral of the spin density's size, which is 0.84 μB per atom, changes by −0.95% when squeezed and by +0.96% when stretched, so d ln m/d ln V is 0.48. The net moment changes by −0.089 and +0.094 μB per formula unit."]}, "run_times": {"this_property": ["r²SCAN relaxation in a fixed cell, 7 runs (12 atoms, 486 k-points, spin-polarised): from 16 s (3 steps) to 46 s (4 steps) on 16 vCPUs, summing to 3.0 min."]}}